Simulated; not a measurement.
{"formula": "Zn3BeSe4", "space_group": "P-43m", "property": "piezoelectric response", "method": {"name": "r²SCAN, from the Berry phases and stresses of strained cells, the Born charges and the vibrations at Γ, at 0 K", "program": "dft", "known_error": "In our tests of r²SCAN on three crystals like wurtzite, d₃₃ was 2 to 20% from the measured one, and a soft crystal's coefficients, or those whose electrons' and atoms' parts largely cancel, can be much further off."}, "notes": ["The coefficients are the independent ones of one domain, in Voigt's notation, with x along a and y in the plane of a and b. e is for a held strain, and d for a free crystal. Both change sign in the inverted crystal.", "The remaining notes are on the crystal's structure and ground state.", "The gap in r²SCAN is typically 20 to 30% too narrow, by our tests."], "caution": "Some of these results are doubtful; see the notes after them.", "structure": {"cell": {"a": 5.54}, "sites": [["Zn", "3c", 0, 0.5, 0.5], ["Be", "1a", 0, 0, 0], ["Se", "4e", 0.2367, 0.2367, 0.2367]], "relaxed_in": "r²SCAN", "starting_structure": "a calculated one, made by putting other elements into a structure from the Materials Project or the Crystallography Open Database and relaxing it with the learned potential PET-OMat"}, "values": {"largest_longitudinal_e_C_per_m2": 0.05, "largest_longitudinal_d_pC_per_N": 0.5, "largest_shear_d_pC_per_N": 0.9, "size_of_hydrostatic_d_pC_per_N": 0.0, "largest_longitudinal_g_mV_m_per_N": 6.7, "largest_thickness_coupling_k2_percent": 0.0, "largest_shear_thickness_coupling_k2_percent": 0.0, "largest_clamped_film_e31f_C_per_m2": 0.04, "largest_harvesting_figure_GPa": 0.02, "e_C_per_m2": {"e14": -0.04}, "d_pC_per_N": {"d14": -0.9}, "elastic_constants_GPa": {"C11": 98.9, "C12": 53.6, "C44": 46.3}}, "ground_state": {"method": "r²SCAN", "program": "dft", "energy_above_hull_meV_per_atom": 17, "magnetic_order": "none"}, "notes_on_the_results": {"notes": ["The longitudinal e is largest in size along [111], at −0.05 C/m². Of that, −0.79 comes from the electrons with the atoms held, and +0.74 from the atoms' shifts, to which the vibration at 209 cm⁻¹ (69% Zn and 31% Se, by kinetic energy) gives +0.54.", "A plate's most nearly longitudinal thickness vibration has a coupling k² of under 0.1%, however the plate is cut. A shear thickness vibration's k² is under 0.1% in any cut.", "In a film that its substrate holds in the plane, the transverse coefficient e₃₁,f, which is the charge on its faces for a stretch in the plane, is up to 0.04 C/m² in size, with the film's normal along [001]. The harvesting figure e₃₁,f²/ε is under 0.1 GPa.", "In size, the largest longitudinal d is 0.5 pC/N, along [111]. The largest voltage coefficient g of a plate with electrodes on its faces, which is d over the free crystal's permittivity, both along its normal, is 6.7 mV m/N, along [111]. The largest shear coefficient of any cut is 0.9 pC/N in size, with the field along [001], and the shear in the plane normal to the field. The crystal isn't polar, so an equal pressure on all sides gives no polarisation.", "No total e here reaches 0.1 C/m², and two programs' values can differ by 0.02 C/m², so e and the figures that follow from it are rough."]}, "run_times": {"this_property": ["r²SCAN DFPT Γ-point phonons, permittivity and Born charges with their ground state (8 atoms, 5×5×5 k-mesh, further k-points of its own for the field's response): 22 s on 16 vCPUs (AMD EPYC).", "r²SCAN single point with Berry-phase polarisation, 3 runs (8 atoms, 5×5×5 k-mesh): 8 to 15 s each on 4 vCPUs (AMD EPYC), summing to 36 s.", "Together these used 8.3 vCPU-minutes."]}}